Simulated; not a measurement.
{"formula": "Ni3Pa2O8", "space_group": "C2/m", "property": "refractive index and optical absorption", "method": {"name": "r²SCAN+U by independent particles, moved to HSE06's gap, without excitons, local fields, phonons or spin–orbit coupling", "program": "dft", "known_error": "We have no test on magnets, and in our tests on 54 other crystals with direct gaps over 1.2 eV, it missed the refractive index measured below the gap by 3% on average."}, "notes": ["In a magnet one shift for all transitions is crude, and those within an ion's own shell, which colour many such crystals, are missing. If p, d or f levels of Pa form a band edge, spin–orbit coupling mixes them, which can brighten a weak or forbidden transition, though not one that parity forbids, and can shrink the spread between polarisations. r²SCAN+U misplaces the f levels of Pa, so the transitions from or to them are unreliable.", "Spin–orbit coupling, which is left out, narrows the band gap by an estimated 0.15 eV, and may move the onsets by as much.", "The onsets share the error of HSE06's gap. In our tests on 44 magnetic insulators of 3d metals, HSE06 missed the measured gap, mostly an edge of absorption, by 0.7 eV on average, and was usually too wide.", "The remaining notes are on the crystal's structure and ground state.", "Few compounds of Pa have been made, so a missing competing phase is likelier than usual.", "In our tests on oxides of divalent Mn or Ni, the gap in r²SCAN with a U was mostly too narrow, by up to 1.8 eV.", "With spin–orbit coupling a gap in r²SCAN+U is usually too narrow, so it needn't be nearer the real one than the gap without.", "r²SCAN+U can choose the wrong magnetic order, or give one to a crystal that really has none."], "structure": {"cell": {"a": 9.327, "b": 6.841, "c": 4.956, "beta": 91.13}, "sites": [["Ni", "2a", 0, 0, 0], ["Ni", "4h", 0, 0.2239, 0.5], ["Pa", "4i", 0.3066, 0, 0.0668], ["O", "4i", 0.1198, 0, 0.3304], ["O", "4i", 0.4416, 0, 0.7331], ["O", "8j", 0.1407, 0.2002, 0.8296]], "relaxed_in": "r²SCAN+U (U = 2.4 eV on Ni)", "starting_structure": "a calculated one from the Alexandria database"}, "values": {"refractive_index_at_long_wavelengths": 2.16, "electronic_permittivity": 4.67, "refractive_index_at_589_nm": 2.22, "refractive_index_at_589_nm_by_polarisation": {"at 17° from c": 2.13, "at 14° from b": 2.27, "at 21° from a": 2.27}, "birefringence_at_long_wavelengths": 0.124, "birefringence_at_589_nm": 0.136, "abbe_number": 25, "onset_of_direct_absorption_at_1_per_μm_eV": 4.0, "onset_above_band_gap_eV": 0.0, "onset_of_direct_absorption_at_10_per_μm_eV": 4.45, "direct_absorption_at_589_nm_per_μm": 0, "efficiency_of_an_ideal_solar_cell_0.5_μm_thick_by_direct_absorption_percent": 0.0}, "ground_state": {"method": "r²SCAN+U", "program": "dft", "energy_above_hull_meV_per_atom": 128, "magnetic_order": "antiferromagnetic"}, "notes_on_the_results": {"notes": ["Every transition is moved up by 1.27 eV, which makes the least direct gap 4.00 eV, as in HSE06. That is also its band gap.", "The transition across r²SCAN+U's least direct gap is weak: its Kane energy 2|p|²/m is 0.09 eV, as a mean over polarisations. The first transition at that point whose mean Kane energy is 1 eV or more lies 2.97 eV higher.", "Some polarisation reaches 1 per μm at 4.00 eV, and at 4.17 eV all of them do, a spread of 0.17 eV. The first polarisation lies along b and the last at 19° from c, 85° apart.", "Up to 11 eV, the mean ε₂, smoothed by 0.1 eV, has a peak of 5.1 at 6.6 eV."]}, "run_times": {"this_property": ["HSE06 single point with band energies (26 atoms, 24 k-points, bands at 5 k-points, spin-polarised): 6.4 min on 16 vCPUs (AMD EPYC).", "r²SCAN+U single point with independent-particle optics, 2 runs (26 atoms, 120 k-points, spin-polarised): 2.8 min (1 k-point for the optics, 118 empty bands) and 46 min (150 empty bands, k·p interpolation between the k-points) on 16 vCPUs.", "Together these used 15 vCPU-hours."]}}